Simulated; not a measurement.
{"fragment": "Al(CH3)2F", "formula": "AlC2H6F", "face": "Ru(0001)", "about": "Part of a network of reactions for the thermal atomic layer deposition of Ru on itself. The slab was cut from the crystal at rev-vdW-DF2's lattice (a = 2.711, c = 4.276 Å), and is 6.4 Å thick, with its lowest 50% of atoms held. In rev-vdW-DF2's tests of this slab with Cl, CO and an adatom, a finer k-mesh than the energies' moved an energy of adsorption by up to 0.01 eV (0.5%), a wider cell (where the site was the same) by 0.01 eV (0.6%), and more held layers by 0.07 eV (3.3%), where the percentages are of those energies' mean size.", "method": "Plane-wave PAW DFT. rev-vdW-DF2 made the structures and vibrations, from starts that learned potentials proposed, and r²SCAN+rVV10, optB88-vdW and RPBE are single points on those structures. optB88-vdW is close kin to rev-vdW-DF2, so their agreement shows little, and RPBE has no dispersion, so it binds large fragments too weakly. A star marks what is adsorbed. Each fragment is alone in its cell on a clean face, where a film that grows is crowded and rough. Energies are electronic, with no zero-point energy unless they say so. The slab is Ru64, with its lowest 32 atoms held, in a cell of 1.02 nm² by 25 Å, with a dipole correction. Its k-mesh is 2×2 shifted for structures and 3×3 shifted for energies, which are extrapolated from a Gaussian smearing of 0.2 eV. Each energy had a search for lower electronic states. rev-vdW-DF2's also tested for a magnet, and the other methods have spin only where it found one. Free molecules and solids were relaxed in rev-vdW-DF2 too, in cells and meshes of their own, and each method has one cutoff for them and the slab. Atoms count as bonded within 1.22 times the sum of their covalent radii plus 0.1 Å, and hollows of different stacking aren't told apart. Wavenumbers are with the slab held still, so by the reduced mass the stretch of a bond to one of its atoms is too low, by up to about half where that atom is much the lighter.", "search": "The learned potential PET-MAD relaxed 112 starts, which were made by docking it at random sites. It then tried 64 changes to the lowest. Another learned potential relaxed 144 more starts. DFT relaxed 5 of the proposed structures.", "known_errors": ["Against 9 binding energies of H, O and small molecules on Ru, Rh and Ir, derived from measurements, the mean absolute error was 0.33 eV (29% of the mean size) in rev-vdW-DF2, 0.49 (43%) in r²SCAN+rVV10, 0.33 (29%) in optB88-vdW and 0.29 (25%) in RPBE. In rev-vdW-DF2, all of them were too strong. RPBE's error is mostly that of NH₃ and two alkanes, which it binds too weakly or not at all. In rev-vdW-DF2, 7 differences between them of over 0.2 eV (0.61 on average) were 25% off, and 100% had the right sign. So rev-vdW-DF2 missed our pass mark (0.2 eV and 25%, with differences under 50% off and 85% right in sign). Trends between faces are barely tested. No measured case had a halogen, a precursor or a large ligand, or was on Mo or a compound.", "In all 26 whole reactions that were checked against tabulated enthalpies (of metal halides, carbonyls and RuO₄), all four methods put the way from the gaseous precursor to the film too far uphill, by a mean 1.6 to 1.9 eV a molecule (47% to 57% of the mean size). Their spread doesn't show this error, and how it's shared among the steps is unknown.", "A random 75 early fragments were searched again, about three times as hard and from another seed. In rev-vdW-DF2 that found a state over 0.1 eV lower (3% of a mean formation energy) in 6 of them, by at most 0.8 eV. The larger ones among them had had about 50 to 65 starts on PET-MAD, where later ones have 112."], "outcome": "No minimum was found in which it stays whole. In rev-vdW-DF2 the lowest of its starts relaxed to AlF* + 2 CH3*.", "run_times": ["a search for a fragment's poses with the learned potential PET-MAD (74 atoms): 984 s on 16 vCPUs (Intel Xeon).", "relaxations with a learned potential, and not DFT (74 atoms): 34 s on one shared H100.", "rev-vdW-DF2 relaxation of a slab, 6 runs (64 to 74 atoms): 29 to 519 s each on 16 vCPUs (AMD EPYC, Intel Xeon).", "rev-vdW-DF2 single point on a slab, with a search for lower electronic states, 2 runs (64 atoms): 18 to 319 s each on 16 vCPUs (AMD EPYC).", "r²SCAN+rVV10 single point on a slab, with a search for lower electronic states (64 atoms): 115 s on 16 vCPUs (AMD EPYC).", "optB88-vdW single point on a slab, with a search for lower electronic states (64 atoms): 35 s on 16 vCPUs (AMD EPYC).", "RPBE single point on a slab, with a search for lower electronic states (64 atoms): 31 s on 16 vCPUs (AMD EPYC)."]}